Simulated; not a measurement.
{"formula": "ScZrSb2", "space_group": "I4_1/amd", "property": "Bader charges", "method": {"name": "r²SCAN+rVV10, with Bader's analysis of the density", "program": "our DFT code", "known_error": "In our tests on over 100 crystals, our DFT code's and VASP's mean charges of an element differed by 0.01 e in the median, and by about 0.3 e at most, in perchlorates, where our DFT code's match a calculation with all the electrons."}, "notes": ["A Bader charge is not an oxidation state: in a salt it's usually smaller, and in an alloy it also counts how the atoms share the space.", "Our own script averages the atoms' charges, and gives any maximum of the density on a bond between two like atoms of a non-metal or metalloid to those atoms.", "Electrons between the atoms, as in an electride, count as an atom's unless the density has a maximum there.", "The values leave out spin–orbit coupling."], "structure": {"origin_choice": 2, "cell": {"a": 5.827, "c": 11.689}, "sites": [["Sc", "4a", 0, 0.75, 0.125], ["Zr", "4b", 0, 0.25, 0.375], ["Sb", "8e", 0, 0.25, 0.1236]], "relaxed_in": "r²SCAN+rVV10", "starting_structure": "a calculated one from the Alexandria database"}, "values": {"mean_charges_e": {"Sc": 1.55, "Zr": 1.53, "Sb": -1.54}, "mean_basin_volumes_Å3": {"Sc": 12.1, "Zr": 16.3, "Sb": 35.4}}, "ground_state": {"method": "r²SCAN+rVV10", "program": "our DFT code", "energy_above_hull_meV_per_atom": 53, "magnetic_order": "none"}, "run_times": {"this_property": ["Our DFT code, r²SCAN+rVV10 single point with Bader charges (8 atoms, 432 k-points): 62 s on 4 vCPUs (Intel Xeon)."]}}